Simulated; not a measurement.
{"formula": "Bi2FeF8", "space_group": "C2/m", "property": "electronic permittivity and Born charges", "method": {"name": "HSE06 perturbation theory, with the ions held, on the structure from r²SCAN+U (U = 2.5 eV on Fe), in its magnetic order", "program": "dft", "known_error": "In our tests of HSE06 on 15 magnetic insulators, beside four in which it gave no value or didn't finish, the electronic permittivity was typically 6% from the measured one, and no crystal's mean error was much over 10%, except in two compounds of Eu, whose values were 20 and 51% too high."}, "notes": ["The indices and the reflectance, at normal incidence, hold well below the gap and above the vibrations, and the polarisability is by Clausius and Mossotti's relation. A single permittivity is a mean over directions, and the single index and the reflectance follow from the mean electronic permittivity. The principal indices are listed lowest first, and the birefringence is their spread.", "Tensors have x along a and y in the plane of a and b, and a Born tensor is that of the atom at its site's listed position, with a row for each direction of the field. An element's sites are numbered in the structure's order.", "The structure's stability wasn't tested in HSE06.", "The values leave out spin–orbit coupling.", "The remaining notes are on the crystal's structure and ground state.", "In our tests on five chlorides and bromides, the gap in r²SCAN with a U was up to 1.5 eV too narrow. We have tested no fluoride, whose gap may be several eV too narrow.", "With spin–orbit coupling a gap in r²SCAN+U is usually too narrow, so it needn't be nearer the real one than the gap without.", "r²SCAN+U can choose the wrong magnetic order, or give one to a crystal that really has none."], "structure": {"cell": {"a": 9.916, "b": 7.324, "c": 4.689, "beta": 109.29}, "sites": [["Bi", "4i", 0.3233, 0, 0.6447], ["Fe", "2a", 0, 0, 0], ["F", "4i", 0.1291, 0, 0.7529], ["F", "4i", 0.411, 0, 0.1625], ["F", "8j", 0.1485, 0.1898, 0.2637]], "relaxed_in": "r²SCAN+U (U = 2.5 eV on Fe)", "starting_structure": "a guess, made by putting other elements into another crystal's structure, and relaxing or resizing it with learned potentials"}, "values": {"electronic_permittivity": 2.85, "refractive_index": 1.69, "principal_refractive_indices": [1.669, 1.695, 1.698], "birefringence": 0.029, "reflectance_below_the_gap": 0.065, "electronic_polarisability_Å3_per_formula_unit": 14.6, "electronic_permittivity_tensor": [[2.83, 0, 0.05], [0, 2.87, 0], [0.05, 0, 2.84]], "born_charges_e": [{"site": "Bi", "mean": 4.44, "tensor": [[4.22, 0, 0.33], [0, 4.73, 0], [0.23, 0, 4.36]]}, {"site": "Fe", "mean": 2.57, "tensor": [[3.05, 0, -0.18], [0, 2.17, 0], [0.12, 0, 2.48]]}, {"site": "F1", "mean": -1.3, "tensor": [[-2.4, 0, 0.59], [0, -0.6, 0], [0.62, 0, -0.91]]}, {"site": "F2", "mean": -1.52, "tensor": [[-1.62, 0, -0.09], [0, -0.52, 0], [0.02, 0, -2.43]]}, {"site": "F3", "mean": -1.45, "tensor": [[-0.86, 0.03, -0.37], [0.06, -2.35, -0.06], [-0.46, 0.05, -1.14]]}]}, "ground_state": {"method": "r²SCAN+U", "program": "dft", "energy_above_hull_meV_per_atom": 24, "magnetic_order": "antiferromagnetic"}, "run_times": {"this_property": ["HSE06 single point (22 atoms, 16 k-points, spin-polarised): 3.6 min on 16 vCPUs (Intel Xeon).", "HSE06 DFPT permittivity and Born charges with their ground state (22 atoms, 16 k-points, further k-points of its own for the field's response, spin-polarised): 4.3 min on 32 vCPUs (Intel Xeon).", "Together these used 3.3 vCPU-hours."]}}